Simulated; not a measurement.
{"film": "amorphous Ga₂O₃", "defect": "one F in place of an O", "method": "Plane-wave PAW DFT in our DFT code, at the one k-point (¼, ¼, ¼) and at the film's own fixed lattice. r²SCAN found the structures, with the middle of a smooth cutoff at 330 eV in the searches and then at 540 eV. HSE06, DD-PBE0 and HISS are single points at those structures, at 510 eV. DD-PBE0 has 1/ε∞ = 0.307 of exact exchange, by the film's calculated ε∞, and HISS is a double range-separated hybrid. An even number of electrons was relaxed without spin, and then tested for a lower magnetic state in r²SCAN, but not in the hybrids. \"HSE06, relaxed\" is no single point, but has each structure converged again in HSE06. At each charge DFT relaxed starting structures about the site. Where a first round of those gave a form of the wanted sort, with an even number of electrons, a learned potential proposed more. The lowest form of that sort was taken, which needn't be the lowest in the cell. Where hops were searched, it then settled, step by step, into any lower minimum that it reaches with its charge kept, either over less than 0.2 eV or, if that minimum is no hop away, by a way no higher than its lowest hop. The film wasn't annealed about it. At +1 it's the ion F⁻ at the chosen O's site, or within 2.5 Å of it. At −1, r²SCAN searched for a form that traps two further electrons on metals, of which one lies within 4.2 Å of that site or of the ion. Where there is none, or the level (+1/−1) lies over the conduction edge, it's a shallow donor as far as this search shows, and any such trap is at most metastable. Its starts had the ion at or beside its site, so that form and level are for an ion that has had no time to diffuse away. Parting into a neutral vacancy and a distant ion is often lower, and is estimated apart, where both were calculated. That adds the vacancy's formation energy to that of the added ion that is its cell's lowest in r²SCAN, with no interaction or barrier. Charge 0 wasn't searched, since all three traps of one electron that we tested gave it to the band in a larger cell. A formation energy has the Fermi level at the same method's conduction edge, counts F from ½F₂ and O from ½O₂ at rest, and has Kumagai and Oba's correction for a charge's images. A level (q/q′) is the Fermi level at which those charges' lowest forms tie. Unless they say otherwise, levels are counted from the same method's conduction edge in the perfect cell, with its atoms at rest, so a positive one is in the band. The valence edge is that cell's highest filled level, and a level under it means that the holes would rather be in the band. Two charges' forms may lie at different places, and what is calculated from both then includes the energy of that move. A site that has no such form, as one that traps nothing, has no value. Two sites that lead to one form count once. Each quantity is over the sites that have it in all the methods shown, if there are at least four, and a method that lacks over a fifth of its sites isn't shown. Any groups are by the metals about the defect's anion, or for a level or a filling about the O that was taken out.", "film's_making": "The film is modelled by 8 cubic, periodic and stoichiometric cells of 180 atoms, with no surface and no hydrogen of their own. A learned potential cooled each from a melt, at 10 K/ps from 1,900 to 700 K, at no pressure. r²SCAN relaxed the cells to zero pressure, though a cube keeps a shear stress of about 1 GPa, and aged them: it put a vacancy (neutral, and +2) or a proton at each O, or a hydride beside each metal atom, relaxed, undid that and relaxed again, and kept any form that was over 0.04 eV lower with no O–O or metal–metal bond. A wider search can still find lower ones. A sputtered or ALD film isn't made so, and its structure may differ.", "known_errors": {"levels": "At 30 sites of ten such defects in three compositions, r²SCAN's search was repeated with up to twice the starts and other random shakes. Of their 55 forms, 51 kept their energy within 0.05 eV. The other four differed by 0.3 to 0.5 eV (20 to 35% of r²SCAN's mean gap), two each way, so a search can miss a lower form. The two that fell were among the five traps beside F or Cl, so the level (+1/−1) may well be too high, there by 0.15 eV. In cells four times as large, relaxed again in r²SCAN at the lower cutoff and with no new search, 55 formation energies moved by 0.13 eV, and 39 levels by 0.12 (root mean squares; both about 9% of that gap). Those of charged added O, of two holes and of two trapped electrons moved by up to 0.5. At the same structures, 16 r²SCAN levels differed in VASP by 0.04 eV, and 47 formation energies by 0.08 (root mean squares; 3 and 6% of that gap). From each method's conduction edge, 27 two-electron levels of added O, and of N, F or Cl in an O's place, lay on average 0.60 eV higher in r²SCAN than in the RPA with G₀W₀'s edge, and 0.42 higher in HSE06 (20 and 14% of G₀W₀'s gap). DD-PBE0's and HISS's differed from the RPA's by 2 and 4% of it (root mean squares)."}, "lab_check": {"levels": "No energy or level of this defect in an amorphous film was compared with a measurement, so those and their trends with composition are unchecked. In crystals, the enthalpies of making ZnF₂ and GaF₃ from their metals' oxides and F₂, with O₂ given off, were compared with measured ones, at 298 K and with r²SCAN's harmonic modes. HSE06's were 2.5% off (0.05 eV for each F; a root mean square), within our bar of 0.2 eV, r²SCAN's and DD-PBE0's 3%, and HISS's 6%. In crystalline In₂O₃ and ZnO, r²SCAN's search found no form that traps further electrons. That agrees with measured films of In₂O₃ and (Mg,Zn)O, in which F is a shallow donor, though most of their F gives no carrier. HSE06's gap of amorphous InGaZnO₄ is 21% under measured ones, and DD-PBE0's and HISS's are 8 to 9% over."}, "density_g/cm³": 5.26, "sites": "16 in 8 cells, each an O that was chosen at random, apart from its cell's others", "of_which_had_their_hops_searched,_and_so_could_settle_lower": 16, "mean_gap_eV": {"r²SCAN": 2.41, "HSE06": 3.57, "DD-PBE0": 4.87, "HISS": 4.62, "HSE06, relaxed": 3.6}, "sites_with_a_form_from_r²SCAN's_search,_by_charge": {"+1": 16, "−1": 16}, "sites_with_both_even_charges,_by_the_stablest_at_the_conduction_edge": {"r²SCAN": {"+1": 15, "−1": 1}, "HSE06": {"−1": 9, "+1": 7}, "DD-PBE0": {"−1": 16}, "HISS": {"−1": 16}, "HSE06, relaxed": {"−1": 11, "+1": 5}}, "the level (+1/−1) from the conduction edge, in eV": {"sites": 16, "mean": {"r²SCAN": 0.26, "HSE06": 0.01, "DD-PBE0": -0.51, "HISS": -0.34, "HSE06, relaxed": -0.02}, "standard_deviation": {"r²SCAN": 0.19, "HSE06": 0.18, "DD-PBE0": 0.18, "HISS": 0.18, "HSE06, relaxed": 0.18}, "least": {"r²SCAN": -0.13, "HSE06": -0.38, "DD-PBE0": -0.91, "HISS": -0.75, "HSE06, relaxed": -0.4}, "most": {"r²SCAN": 0.61, "HSE06": 0.35, "DD-PBE0": -0.18, "HISS": -0.01, "HSE06, relaxed": 0.32}}, "the formation energy at charge +1, in eV": {"sites": 16, "mean": {"r²SCAN": 0.05, "HSE06": 0.37, "DD-PBE0": 0.91, "HISS": 0.84, "HSE06, relaxed": 0.4}, "standard_deviation": {"r²SCAN": 0.32, "HSE06": 0.32, "DD-PBE0": 0.32, "HISS": 0.34, "HSE06, relaxed": 0.32}, "least": {"r²SCAN": -0.63, "HSE06": -0.34, "DD-PBE0": 0.19, "HISS": 0.1, "HSE06, relaxed": -0.31}, "most": {"r²SCAN": 0.54, "HSE06": 0.87, "DD-PBE0": 1.42, "HISS": 1.34, "HSE06, relaxed": 0.9}, "HSE06's_mean_by_the_metals": {"Ga2": "0.20 at 10 sites", "Ga3": "0.65 at 6 sites"}}, "the formation energy at charge −1, in eV": {"sites": 16, "mean": {"r²SCAN": 0.57, "HSE06": 0.38, "DD-PBE0": -0.11, "HISS": 0.16, "HSE06, relaxed": 0.36}, "standard_deviation": {"r²SCAN": 0.35, "HSE06": 0.35, "DD-PBE0": 0.35, "HISS": 0.37, "HSE06, relaxed": 0.35}, "least": {"r²SCAN": -0.25, "HSE06": -0.49, "DD-PBE0": -0.99, "HISS": -0.75, "HSE06, relaxed": -0.51}, "most": {"r²SCAN": 1.15, "HSE06": 0.95, "DD-PBE0": 0.48, "HISS": 0.78, "HSE06, relaxed": 0.92}}, "the Fermi level at which the ion at charge +1 would take two electrons and part into a neutral vacancy and a distant ion, from the conduction edge, in eV": {"sites": 14, "mean": {"r²SCAN": 0.16, "HSE06": -0.09, "DD-PBE0": -0.61, "HISS": -0.45, "HSE06, relaxed": -0.11}, "standard_deviation": {"r²SCAN": 0.22, "HSE06": 0.21, "DD-PBE0": 0.2, "HISS": 0.19, "HSE06, relaxed": 0.21}, "least": {"r²SCAN": -0.22, "HSE06": -0.45, "DD-PBE0": -0.95, "HISS": -0.77, "HSE06, relaxed": -0.47}, "most": {"r²SCAN": 0.55, "HSE06": 0.28, "DD-PBE0": -0.26, "HISS": -0.15, "HSE06, relaxed": 0.26}}, "the energy of filling the same site's vacancy from ½F₂, from charge 0 to +1, with electrons at the conduction edge, in eV": {"sites": 14, "mean": {"r²SCAN": -4.12, "HSE06": -3.63, "DD-PBE0": -3.2, "HISS": -3.54, "HSE06, relaxed": -3.6}, "standard_deviation": {"r²SCAN": 0.34, "HSE06": 0.31, "DD-PBE0": 0.28, "HISS": 0.25, "HSE06, relaxed": 0.31}, "least": {"r²SCAN": -4.57, "HSE06": -4.03, "DD-PBE0": -3.58, "HISS": -3.9, "HSE06, relaxed": -4.0}, "most": {"r²SCAN": -3.61, "HSE06": -3.18, "DD-PBE0": -2.79, "HISS": -3.2, "HSE06, relaxed": -3.13}}, "the energy of filling the same site's vacancy from ½F₂, from charge +2 to +1, with electrons at the conduction edge, in eV": {"sites": 13, "mean": {"r²SCAN": -5.25, "HSE06": -5.27, "DD-PBE0": -5.89, "HISS": -5.95, "HSE06, relaxed": -5.3}, "standard_deviation": {"r²SCAN": 0.57, "HSE06": 0.57, "DD-PBE0": 0.58, "HISS": 0.6, "HSE06, relaxed": 0.58}, "least": {"r²SCAN": -6.28, "HSE06": -6.26, "DD-PBE0": -6.93, "HISS": -7.06, "HSE06, relaxed": -6.27}, "most": {"r²SCAN": -4.47, "HSE06": -4.43, "DD-PBE0": -4.97, "HISS": -4.89, "HSE06, relaxed": -4.45}}}